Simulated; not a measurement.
{"material": "Si₀.₂₅Ge₀.₇₁₈₇₅Sn₀.₀₃₁₂₅/Si₀.₀₆₂₅Ge₀.₉₃₇₅ on Ge(001)", "family": "junctions of silicon, germanium and tin", "design": {"substrate": "Ge", "face": "001", "first": "Si0.25Ge0.71875Sn0.03125", "second": "Si0.0625Ge0.9375"}, "junction": "Si₀.₂₅Ge₀.₇₁₈₇₅Sn₀.₀₃₁₂₅/Si₀.₀₆₂₅Ge₀.₉₃₇₅ on Ge(001)", "substrate": "Ge", "face": "001", "method": "VASP. Each layer is strained to the substrate's lattice and relaxed in r²SCAN+rVV10. Its band edges are HSE06's, plus the shift that spin–orbit coupling gives the valence edge in r²SCAN. A superlattice of the two, relaxed in r²SCAN, lines them up. An alloy's conduction edge is the centre of its lowest unfolded valley. Its valence edge comes from the centre of its cell's three top levels, split again by the standard three-band formula, with its parents' calculated splitting under this strain and the cell's own strength of spin–orbit coupling.", "check_against_measurements": {"summary": "Against 19 measured junctions on (001), the barrier for holes missed by 0.10 eV on average, which passed narrowly. Most were measured by only one laboratory each, 17 have pure silicon as one side, and only three differ in tin, by up to 10%. The four barriers for electrons all join silicon to alloys with at most 35% germanium, so those in germanium-rich or tin alloys are unchecked, as are junctions of germanium with its tin alloys, the (110) face and the gaps.", "properties": {"barrier for holes": {"bar": "met", "least_change_taken_as_resolved": "0.2 eV"}, "barrier for electrons": {"bar": "missed, with only four measured junctions against the six needed, though those were 0.05 eV off on average", "least_change_taken_as_resolved": "0.2 eV"}}}, "limits": "The atoms are at rest and the interfaces abrupt. Each layer is taken as coherent and uniform, whether or not it could be grown so. This method's gaps are mostly too small, by up to about 0.3 eV in cubic III–V compounds, 0.5 in cubic II–VI ones and 0.9 in ZnO, so it can close a narrow gap that is really open. Against the centre of the top levels in cells of 256 atoms, in r²SCAN without spin–orbit coupling, an alloy's valence edge was mostly within 0.04 eV, but up to 0.12 too low in alloys of very unlike anions, whose highest, partly localised level lay up to 0.18 above it. The small cell also mixes the valleys, so the conduction edge can lie 0.3 eV above the cell's lowest level, and is then uncertain by about 0.1.", "definition": "A barrier is the step in energy that a carrier meets in passing from the first layer into the second, as the mean of the superlattice's two interfaces. For electrons it is the second layer's conduction edge less the first's, and for holes the first layer's valence edge less the second's.", "barriers_eV": {"HSE06": {"electrons": 0.032, "holes": -0.066}, "HSE06 with spin–orbit coupling": {"electrons": 0.032, "holes": -0.08}}, "alignment_as_calculated": "of type II, with electrons in the first layer and holes in the second, whose edges lie 0.73 eV apart, though its smaller barrier is near enough to zero for the method's error to change the type", "first_layer": {"material": "Si0.25Ge0.71875Sn0.03125", "cell": "one special quasirandom structure of 32 atoms", "unstrained_a_by_Vegards_law_A": 5.623, "mean_strain_in_plane_percent": 0.48, "strain_along_growth_axis_percent": -0.45, "mean_tensile_stress_in_plane_GPa": 0.8, "mean_bond_lengths_A": {"Ge–Ge": 2.449, "Ge–Sn": 2.565, "Si–Ge": 2.417, "Si–Si": 2.375, "Si–Sn": 2.538}, "band_gap_eV": {"HSE06": 0.876, "HSE06 with spin–orbit coupling": 0.809}, "HSE06_valleys_above_conduction_edge_eV": {"Δ": [0.12, 0.12, 0.0], "L": [0.1, 0.09, 0.09, 0.12], "X": [0.23, 0.23, 0.1], "Γ": [0.55]}, "splitting_of_top_two_valence_bands_from_its_parents_under_this_strain_eV": 0.045, "small_cells_own_highest_level_above_the_valence_edge_eV": -0.005, "structure_before_relaxing": {"cell_A": [[7.99, 0.0, 0.0], [0.0, 7.99, 0.0], [0.0, 0.0, 11.195]], "symbols": ["Ge", "Ge", "Ge", "Ge", "Ge", "Si", "Ge", "Si", "Ge", "Ge", "Ge", "Ge", "Ge", "Ge", "Si", "Ge", "Sn", "Ge", "Ge", "Ge", "Si", "Ge", "Ge", "Ge", "Ge", "Ge", "Si", "Ge", "Si", "Ge", "Si", "Si"], "positions_A": [[0.0, 0.0, 0.7], [1.998, 0.0, 2.099], [1.998, 1.998, 3.499], [0.0, 1.998, 4.898], [0.0, 0.0, 6.297], [1.998, 0.0, 7.697], [1.998, 1.998, 9.096], [0.0, 1.998, 10.496], [0.0, 3.995, 0.7], [1.998, 3.995, 2.099], [1.998, 5.993, 3.499], [0.0, 5.993, 4.898], [0.0, 3.995, 6.297], [1.998, 3.995, 7.697], [1.998, 5.993, 9.096], [0.0, 5.993, 10.496], [3.995, 0.0, 0.7], [5.993, 0.0, 2.099], [5.993, 1.998, 3.499], [3.995, 1.998, 4.898], [3.995, 0.0, 6.297], [5.993, 0.0, 7.697], [5.993, 1.998, 9.096], [3.995, 1.998, 10.496], [3.995, 3.995, 0.7], [5.993, 3.995, 2.099], [5.993, 5.993, 3.499], [3.995, 5.993, 4.898], [3.995, 3.995, 6.297], [5.993, 3.995, 7.697], [5.993, 5.993, 9.096], [3.995, 5.993, 10.496]]}, "structure_after_relaxing": {"cell_A": [[7.99, 0.0, 0.0], [0.0, 7.99, 0.0], [0.0, 0.0, 11.195]], "symbols": ["Ge", "Ge", "Ge", "Ge", "Ge", "Si", "Ge", "Si", "Ge", "Ge", "Ge", "Ge", "Ge", "Ge", "Si", "Ge", "Sn", "Ge", "Ge", "Ge", "Si", "Ge", "Ge", "Ge", "Ge", "Ge", "Si", "Ge", "Si", "Ge", "Si", "Si"], "positions_A": [[-0.006, 0.017, 0.677], [1.914, 0.0, 2.163], [1.994, 2.017, 3.529], [0.003, 2.009, 4.941], [0.023, -0.02, 6.332], [2.026, -0.032, 7.701], [1.967, 1.984, 9.062], [-0.0, 1.996, 10.484], [-0.001, 3.981, 0.664], [2.0, 4.002, 2.082], [1.984, 5.979, 3.527], [-0.025, 5.977, 4.904], [-0.003, 4.009, 6.312], [2.011, 4.024, 7.679], [2.018, 6.0, 9.058], [0.004, 5.996, 10.434], [4.001, -0.038, 0.676], [6.076, -0.028, 2.188], [5.996, 2.01, 3.536], [3.991, 1.993, 4.963], [3.974, -0.009, 6.331], [5.965, -0.028, 7.709], [6.025, 2.013, 9.084], [3.995, 2.078, 10.425], [3.996, 4.035, 0.66], [5.991, 4.028, 2.107], [6.004, 5.984, 3.532], [4.018, 5.997, 4.927], [3.999, 4.003, 6.307], [5.98, 4.022, 7.685], [5.975, 5.976, 9.079], [3.992, 5.909, 10.366]]}}, "second_layer": {"material": "Si0.0625Ge0.9375", "cell": "one special quasirandom structure of 32 atoms", "unstrained_a_by_Vegards_law_A": 5.637, "mean_strain_in_plane_percent": 0.23, "strain_along_growth_axis_percent": -0.19, "mean_tensile_stress_in_plane_GPa": 0.4, "mean_bond_lengths_A": {"Ge–Ge": 2.448, "Si–Ge": 2.409}, "band_gap_eV": {"HSE06": 0.842, "HSE06 with spin–orbit coupling": 0.76}, "HSE06_valleys_above_conduction_edge_eV": {"L": [0.0, 0.0, 0.0, 0.0], "Δ": [0.2, 0.2, 0.15], "Γ": [0.19], "X": [0.38, 0.34, 0.31]}, "splitting_of_top_two_valence_bands_from_its_parents_under_this_strain_eV": 0.021, "small_cells_own_highest_level_above_the_valence_edge_eV": 0.001, "structure_before_relaxing": {"cell_A": [[7.99, 0.0, 0.0], [0.0, 7.99, 0.0], [0.0, 0.0, 11.25]], "symbols": ["Ge", "Si", "Ge", "Ge", "Ge", "Ge", "Ge", "Ge", "Ge", "Ge", "Ge", "Ge", "Ge", "Ge", "Ge", "Ge", "Ge", "Ge", "Ge", "Ge", "Ge", "Ge", "Ge", "Si", "Ge", "Ge", "Ge", "Ge", "Ge", "Ge", "Ge", "Ge"], "positions_A": [[0.0, 0.0, 0.703], [1.998, 0.0, 2.109], [1.998, 1.998, 3.516], [0.0, 1.998, 4.922], [0.0, 0.0, 6.328], [1.998, 0.0, 7.734], [1.998, 1.998, 9.14], [0.0, 1.998, 10.547], [0.0, 3.995, 0.703], [1.998, 3.995, 2.109], [1.998, 5.993, 3.516], [0.0, 5.993, 4.922], [0.0, 3.995, 6.328], [1.998, 3.995, 7.734], [1.998, 5.993, 9.14], [0.0, 5.993, 10.547], [3.995, 0.0, 0.703], [5.993, 0.0, 2.109], [5.993, 1.998, 3.516], [3.995, 1.998, 4.922], [3.995, 0.0, 6.328], [5.993, 0.0, 7.734], [5.993, 1.998, 9.14], [3.995, 1.998, 10.547], [3.995, 3.995, 0.703], [5.993, 3.995, 2.109], [5.993, 5.993, 3.516], [3.995, 5.993, 4.922], [3.995, 3.995, 6.328], [5.993, 3.995, 7.734], [5.993, 5.993, 9.14], [3.995, 5.993, 10.547]]}, "structure_after_relaxing": {"cell_A": [[7.99, 0.0, 0.0], [0.0, 7.99, 0.0], [0.0, 0.0, 11.253]], "symbols": ["Ge", "Si", "Ge", "Ge", "Ge", "Ge", "Ge", "Ge", "Ge", "Ge", "Ge", "Ge", "Ge", "Ge", "Ge", "Ge", "Ge", "Ge", "Ge", "Ge", "Ge", "Ge", "Ge", "Si", "Ge", "Ge", "Ge", "Ge", "Ge", "Ge", "Ge", "Ge"], "positions_A": [[0.028, 0.001, 0.727], [2.002, 0.004, 2.103], [1.998, 1.969, 3.493], [0.005, 1.994, 4.917], [0.0, 0.005, 6.336], [2.002, 0.005, 7.743], [2.026, 1.998, 9.167], [0.004, 1.993, 10.556], [0.0, 3.995, 0.703], [2.002, 3.991, 2.103], [2.003, 6.021, 3.486], [0.005, 5.997, 4.917], [0.004, 3.991, 6.33], [2.002, 3.99, 7.743], [1.998, 5.993, 9.143], [0.004, 5.998, 10.556], [3.967, 0.028, 0.703], [5.988, 0.004, 2.104], [5.993, 1.997, 3.517], [3.99, 1.993, 4.917], [3.995, 0.0, 6.33], [5.989, 0.005, 7.743], [5.965, 1.993, 9.173], [3.991, 1.993, 10.557], [3.994, 3.968, 0.68], [5.988, 3.991, 2.104], [5.989, 5.993, 3.511], [3.991, 5.997, 4.917], [3.991, 3.995, 6.324], [5.988, 3.99, 7.743], [5.992, 5.997, 9.149], [3.991, 5.997, 10.556]]}}, "superlattice_before_relaxing": {"cell_A": [[7.99, 0.0, 0.0], [0.0, 7.99, 0.0], [0.0, 0.0, 33.672]], "symbols": ["Ge", "Ge", "Ge", "Ge", "Ge", "Si", "Ge", "Si", "Ge", "Ge", "Ge", "Ge", "Ge", "Ge", "Si", "Ge", "Sn", "Ge", "Ge", "Ge", "Si", "Ge", "Ge", "Ge", "Ge", "Ge", "Si", "Ge", "Si", "Ge", "Si", "Si", "Ge", "Ge", "Ge", "Ge", "Ge", "Ge", "Ge", "Ge", "Sn", "Ge", "Ge", "Ge", "Ge", "Ge", "Si", "Ge", "Ge", "Si", "Ge", "Ge", "Ge", "Ge", "Ge", "Ge", "Ge", "Ge", "Ge", "Ge", "Ge", "Ge", "Ge", "Ge", "Ge", "Ge", "Ge", "Ge", "Ge", "Ge", "Ge", "Si", "Ge", "Ge", "Ge", "Ge", "Ge", "Ge", "Ge", "Ge", "Ge", "Si", "Ge", "Ge", "Ge", "Ge", "Ge", "Ge", "Ge", "Ge", "Ge", "Ge", "Ge", "Ge", "Ge", "Ge"], "positions_A": [[7.984, 0.017, 0.677], [1.914, 0.0, 2.163], [1.994, 2.017, 3.529], [0.003, 2.009, 4.941], [0.023, 7.97, 6.332], [2.026, 7.958, 7.701], [1.967, 1.984, 9.062], [7.99, 1.996, 10.484], [7.99, 3.981, 0.664], [2.0, 4.002, 2.082], [1.984, 5.979, 3.527], [7.965, 5.977, 4.904], [7.987, 4.009, 6.312], [2.011, 4.024, 7.679], [2.018, 6.0, 9.058], [0.004, 5.996, 10.434], [4.001, 7.952, 0.676], [6.076, 7.962, 2.188], [5.996, 2.01, 3.536], [3.991, 1.993, 4.963], [3.974, 7.981, 6.331], [5.965, 7.963, 7.709], [6.025, 2.013, 9.084], [3.995, 2.078, 10.425], [3.996, 4.035, 0.66], [5.991, 4.028, 2.107], [6.004, 5.984, 3.532], [4.018, 5.997, 4.927], [3.999, 4.003, 6.307], [5.98, 4.022, 7.685], [5.975, 5.976, 9.079], [3.992, 5.909, 10.366], [7.984, 0.017, 11.872], [1.914, 0.0, 13.359], [1.994, 2.017, 14.724], [0.003, 2.009, 16.136], [7.99, 3.981, 11.859], [2.0, 4.002, 13.278], [1.984, 5.979, 14.722], [7.965, 5.977, 16.1], [4.001, 7.952, 11.872], [6.076, 7.962, 13.384], [5.996, 2.01, 14.731], [3.991, 1.993, 16.159], [3.996, 4.035, 11.855], [5.991, 4.028, 13.302], [6.004, 5.984, 14.728], [4.018, 5.997, 16.122], [0.028, 0.001, 17.52], [2.002, 0.004, 18.896], [1.998, 1.969, 20.286], [0.005, 1.994, 21.71], [0.0, 0.005, 23.129], [2.002, 0.005, 24.536], [2.026, 1.998, 25.96], [0.004, 1.993, 27.349], [0.0, 3.995, 17.496], [2.002, 3.991, 18.896], [2.003, 6.021, 20.279], [0.005, 5.997, 21.71], [0.004, 3.991, 23.123], [2.002, 3.99, 24.536], [1.998, 5.993, 25.936], [0.004, 5.998, 27.349], [3.967, 0.028, 17.496], [5.988, 0.004, 18.897], [5.993, 1.997, 20.31], [3.99, 1.993, 21.71], [3.995, 0.0, 23.123], [5.989, 0.005, 24.536], [5.965, 1.993, 25.966], [3.991, 1.993, 27.35], [3.994, 3.968, 17.473], [5.988, 3.991, 18.896], [5.989, 5.993, 20.304], [3.991, 5.997, 21.709], [3.991, 3.995, 23.117], [5.988, 3.99, 24.536], [5.992, 5.997, 25.942], [3.991, 5.997, 27.349], [0.028, 0.001, 28.773], [2.002, 0.004, 30.149], [1.998, 1.969, 31.539], [0.005, 1.994, 32.963], [0.0, 3.995, 28.749], [2.002, 3.991, 30.149], [2.003, 6.021, 31.532], [0.005, 5.997, 32.963], [3.967, 0.028, 28.749], [5.988, 0.004, 30.149], [5.993, 1.997, 31.563], [3.99, 1.993, 32.962], [3.994, 3.968, 28.726], [5.988, 3.991, 30.149], [5.989, 5.993, 31.557], [3.991, 5.997, 32.962]]}, "superlattice_after_relaxing": {"cell_A": [[7.99, 0.0, 0.0], [0.0, 7.99, 0.0], [0.0, 0.0, 33.672]], "symbols": ["Ge", "Ge", "Ge", "Ge", "Ge", "Si", "Ge", "Si", "Ge", "Ge", "Ge", "Ge", "Ge", "Ge", "Si", "Ge", "Sn", "Ge", "Ge", "Ge", "Si", "Ge", "Ge", "Ge", "Ge", "Ge", "Si", "Ge", "Si", "Ge", "Si", "Si", "Ge", "Ge", "Ge", "Ge", "Ge", "Ge", "Ge", "Ge", "Sn", "Ge", "Ge", "Ge", "Ge", "Ge", "Si", "Ge", "Ge", "Si", "Ge", "Ge", "Ge", "Ge", "Ge", "Ge", "Ge", "Ge", "Ge", "Ge", "Ge", "Ge", "Ge", "Ge", "Ge", "Ge", "Ge", "Ge", "Ge", "Ge", "Ge", "Si", "Ge", "Ge", "Ge", "Ge", "Ge", "Ge", "Ge", "Ge", "Ge", "Si", "Ge", "Ge", "Ge", "Ge", "Ge", "Ge", "Ge", "Ge", "Ge", "Ge", "Ge", "Ge", "Ge", "Ge"], "positions_A": [[7.981, -0.008, 0.73], [1.92, 0.002, 2.196], [1.988, 2.014, 3.564], [0.003, 2.007, 4.974], [0.023, 7.965, 6.351], [2.027, 7.957, 7.713], [1.969, 1.982, 9.069], [7.99, 1.995, 10.478], [7.988, 4.002, 0.718], [2.004, 3.994, 2.118], [1.995, 5.977, 3.551], [7.966, 5.976, 4.918], [7.987, 4.013, 6.333], [2.014, 4.025, 7.693], [2.022, 6.002, 9.064], [0.004, 5.997, 10.424], [4.002, 7.988, 0.701], [6.069, 7.961, 2.226], [5.999, 2.008, 3.572], [3.99, 1.991, 4.987], [3.973, 7.981, 6.35], [5.962, 7.962, 7.721], [6.022, 2.012, 9.091], [3.995, 2.076, 10.435], [3.995, 3.999, 0.694], [5.984, 4.022, 2.145], [5.994, 5.981, 3.561], [4.017, 5.995, 4.958], [3.998, 4.0, 6.326], [5.976, 4.023, 7.699], [5.971, 5.977, 9.085], [3.992, 5.912, 10.371], [7.985, 0.016, 11.856], [1.901, -0.002, 13.353], [1.981, 2.023, 14.701], [0.004, 2.023, 16.13], [7.99, 3.983, 11.839], [1.991, 4.006, 13.261], [1.967, 5.974, 14.713], [7.965, 5.968, 16.124], [4.002, 7.948, 11.884], [6.092, 7.959, 13.378], [6.01, 2.017, 14.708], [3.992, 1.995, 16.096], [3.997, 4.039, 11.854], [6.002, 4.032, 13.285], [6.025, 5.98, 14.716], [4.021, 5.998, 16.063], [0.024, -0.002, 17.515], [1.999, -0.006, 18.893], [2.004, 1.967, 20.276], [0.009, 1.993, 21.702], [0.002, 0.01, 23.13], [2.007, 0.007, 24.527], [2.031, 1.993, 25.949], [0.005, 1.981, 27.321], [-0.004, 3.997, 17.547], [2.011, 4.005, 18.911], [1.998, 6.026, 20.294], [0.006, 5.999, 21.724], [0.006, 3.986, 23.123], [2.004, 3.989, 24.533], [2.003, 5.997, 25.923], [0.005, 6.01, 27.323], [3.973, -0.008, 17.509], [5.993, 0.001, 18.904], [5.987, 1.993, 20.316], [3.987, 1.99, 21.709], [3.994, 0.001, 23.118], [5.984, 0.007, 24.526], [5.959, 1.989, 25.956], [3.99, 1.992, 27.343], [4.001, 4.005, 17.489], [5.981, 3.996, 18.925], [5.993, 5.999, 20.32], [3.99, 6.001, 21.713], [3.989, 3.995, 23.111], [5.986, 3.988, 24.531], [5.987, 6.002, 25.93], [3.99, 5.999, 27.344], [0.028, 0.002, 28.763], [1.999, 0.008, 30.145], [1.973, 1.988, 31.522], [-0.005, 1.995, 32.984], [0.002, 3.993, 28.686], [1.972, 3.987, 30.106], [1.98, 6.002, 31.497], [0.003, 5.994, 32.961], [3.965, 0.03, 28.745], [5.99, 0.006, 30.142], [6.016, 2.019, 31.53], [3.998, 2.083, 32.882], [3.993, 3.966, 28.718], [6.018, 3.991, 30.099], [6.008, 5.973, 31.52], [3.989, 5.908, 32.874]]}, "run_times": ["r²SCAN+rVV10 relaxation of a strained layer in VASP, 2 runs (32 atoms): 1,213 to 2,108 s each on 16 vCPUs (AMD EPYC, Intel Xeon).", "r²SCAN and HSE06 levels of a strained layer in VASP, 2 runs (32 atoms): 2,065 to 4,046 s each on 16 vCPUs (AMD EPYC).", "r²SCAN levels of a strained layer, without and with spin–orbit coupling, in VASP, 2 runs (32 atoms): 776 to 908 s each on 16 vCPUs (AMD EPYC, Intel Xeon).", "r²SCAN relaxation of the superlattice in VASP (96 atoms): 2,118 s on 60 vCPUs (AMD EPYC)."]}